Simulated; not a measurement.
{"material": "amorphous SiO₂/largely crystalline HfO₂ with an oxide layer of 75% B and 25% Zr", "family": "dipole layers between amorphous silica and largely crystalline hafnia", "design": {"dopant": "B", "codopant": "Zr", "share": 25}, "added_cations_1e14_per_cm2": {"B": 5.44, "Zr": 1.81}, "method": "Learned potentials made this structure. NEP89 quenched the two films, and PET-MAD relaxed them, and then, with every mass set to 25 u, melted the middle of the stack at 5000 K, held it at 3200 K for 4.5 ps, cooled it to 1400 K in 9 ps and then to 100 K, and relaxed it. r²SCAN at 500 eV (PAW, Γ point, dipole correction) then relaxed it for up to 12 steps, towards 0.12 eV/Å. Atoms tagged 0 stayed where the potentials put them, and those tagged 2 moved as one body. The undoped stacks' and crystalline oxides' values were calculated beforehand in the DFT code, with the same PAW files. A threshold shift is the vacuum step of a blank, which is the same stack with a layer of HfO₂, less this stack's.", "check_against_measurements": "This method missed its check: for six elements, differences between mean shifts were 0.32 V off, where 0.25 was allowed and predicting no change gives 0.44. That supports a large change's direction, and not its size. The other quantities are unchecked. No measured shift was compared for B. No measured shift was compared for Zr.", "limits": "There is no silicon channel, gate metal or fixed charge, and the layer was put at the interface by hand. The potentials have no explicit long-range electrostatics. PET-MAD's energies favour large dipoles more than r²SCAN's do, so it probably exaggerates differences between layers. The slab's free faces can set its gap. The melt's height is fixed by an assumed volume for each oxide, which the added thickness mostly repeats.", "note": "This is one small glass. Its step scatters from glass to glass by 0.6 to 1.2 V, depending on the layer, so only the mean of many is a prediction. A state's shares are as the DFT code divides it among the atoms, and another division would give other shares.", "zero_of_the_shifts": "The blank only adds HfO₂ to HfO₂, which should shift nothing, yet its vacuum step lies 0.26 ± 0.05 V from that of the stack with no layer, for an unknown cause. So the zero of these shifts is unsure by about that much, and those from the blank were mostly more negative than the measured ones. This layer's mean shift is negative from the blank and positive from the stack with no layer, so the calculation doesn't show which way it moves a threshold.", "threshold_shift_of_all_cells_V": {"mean": -0.006, "standard_error": 0.083, "cells": 126, "mean_from_the_stack_with_no_layer": 0.252}, "r2SCAN": {"vacuum_step_hafnia_less_silica_eV": -1.708, "slab_gap_eV": 4.33, "highest_filled_state_shares": {"Si": 0.0, "O": 0.94, "Hf": 0.06, "Zr": 0.0, "B": 0.0}, "lowest_empty_state_shares": {"Si": 0.0, "O": 0.39, "Hf": 0.6, "Zr": 0.0, "B": 0.0}, "threshold_shift_V": -0.434, "largest_force_left_eV_per_angstrom": 0.082, "dopants": {"B": {"effective_coordination_number": 2.95, "oxygen_bond_angstrom": 1.372, "share_of_its_oxygens_on_Si": 0.35, "share_of_its_oxygens_on_Hf": 0.47}, "Zr": {"effective_coordination_number": 4.21, "oxygen_bond_angstrom": 2.014, "share_of_its_oxygens_on_Si": 0.6, "share_of_its_oxygens_on_Hf": 0.1}}, "Si_O_Si_bridges": 41, "oxygens_on_one_Si": 14, "O_O_bonds": 0}, "structure_from_the_learned_potentials": {"cell_angstrom": [10.5, 10.5, 29.0], "elements": "Si Si O O O Si O Si Si O O Si O O Si O O O O O O Si O O Si Si Si Si O O O Si O O O O Si O Si O O O O O Si O O O Si O O Si O Si O O Si O O O Si O Si O O O O O Si O Si O Hf O Hf O O O O O O O O O Hf Hf Hf Hf O O O O O O O Hf Hf Hf O O O O O Hf Hf O O O O Hf O Hf O O O Hf O Hf Hf O Hf O O Hf O O O O Hf Hf Hf O Hf O O O O O Hf O Hf O O O O O O Zr Zr B O B B O O B O O B O O O O B O", "tags": "110100111011100001001011010000100110001000000011011111000101111100111011111111111121212121222112112221222221222212122122121212212121112121111222111111111111111111111", "positions_angstrom": [[10.341, 4.517, 12.372], [5.637, 7.461, 9.599], [6.332, 1.3, 5.307], [2.111, 5.045, 9.902], [5.314, 8.679, 8.515], [4.929, 1.329, 6.161], [3.925, 0.987, 12.492], [7.946, 3.764, 10.69], [0.879, 10.249, 12.343], [9.841, 3.925, 7.034], [6.616, 4.305, 11.488], [0.81, 0.038, 15.456], [1.023, 3.63, 11.693], [1.359, 10.039, 5.554], [8.41, 9.022, 7.502], [3.289, 8.158, 5.734], [5.456, 6.79, 6.531], [9.151, 4.61, 11.297], [3.045, 9.826, 7.747], [9.927, 9.384, 7.072], [4.386, 6.561, 10.12], [8.284, 3.799, 7.496], [2.899, 2.439, 10.346], [1.38, 0.088, 13.9], [10.483, 0.13, 6.199], [10.046, 7.569, 12.411], [7.74, 1.018, 6.082], [6.879, 6.454, 7.225], [4.402, 2.863, 6.241], [0.426, 1.409, 7.069], [10.069, 0.64, 12.072], [3.821, 6.833, 6.513], [3.861, 0.31, 5.471], [7.196, 3.759, 14.076], [8.035, 1.213, 13.482], [8.003, 7.577, 6.896], [0.567, 2.962, 7.461], [3.082, 6.84, 7.992], [1.646, 3.488, 10.214], [7.867, 2.301, 7.068], [8.279, 9.181, 9.094], [9.19, 0.723, 5.328], [6.716, 6.516, 8.844], [3.444, 5.372, 5.887], [4.472, 10.071, 8.52], [1.948, 3.514, 6.886], [10.071, 9.43, 15.62], [4.226, 0.12, 10.018], [2.856, 9.693, 6.117], [0.19, 6.1, 12.557], [8.135, 2.177, 11.014], [3.354, 5.745, 9.159], [6.435, 8.103, 10.825], [8.499, 0.929, 11.944], [8.104, 3.951, 9.088], [0.556, 2.949, 9.079], [3.469, 4.04, 6.836], [0.732, 8.656, 12.184], [7.447, 10.14, 6.864], [9.257, 8.166, 13.738], [6.164, 4.498, 13.065], [1.897, 0.182, 11.2], [3.777, 7.404, 15.238], [9.955, 3.722, 13.704], [3.98, 4.497, 8.342], [5.157, 0.792, 7.695], [3.636, 8.81, 14.441], [7.768, 10.11, 11.454], [3.278, 0.991, 11.006], [7.414, 4.981, 6.8], [7.908, 8.752, 10.617], [9.011, 7.716, 11.177], [7.514, 6.824, 19.524], [7.556, 6.268, 15.532], [9.401, 8.81, 18.092], [0.232, 10.223, 18.704], [7.537, 5.518, 17.834], [0.749, 7.974, 17.836], [7.565, 1.23, 15.688], [5.408, 7.289, 15.569], [0.072, 1.491, 15.737], [8.023, 10.465, 18.393], [2.418, 9.659, 23.684], [3.821, 5.198, 18.663], [2.416, 2.974, 22.158], [4.2, 1.48, 19.649], [5.915, 8.223, 22.164], [5.861, 4.216, 18.206], [4.166, 6.82, 21.678], [5.799, 2.862, 20.021], [9.417, 9.655, 23.689], [7.666, 9.342, 21.871], [2.415, 1.598, 23.631], [9.175, 8.006, 19.893], [0.974, 2.367, 17.793], [4.168, 0.309, 23.256], [2.345, 9.081, 18.131], [7.594, 1.641, 19.434], [2.416, 6.849, 23.634], [0.666, 9.342, 21.868], [0.669, 6.821, 21.677], [5.219, 4.518, 16.322], [0.666, 4.092, 21.866], [5.916, 2.975, 22.159], [7.667, 0.308, 23.257], [2.414, 4.407, 23.685], [7.665, 6.822, 21.678], [2.411, 2.771, 19.99], [4.165, 1.571, 21.675], [7.667, 5.558, 23.257], [0.669, 1.57, 21.673], [9.416, 2.974, 22.158], [9.463, 2.3, 19.939], [5.918, 4.403, 23.688], [6.003, 8.127, 20.01], [4.166, 5.558, 23.259], [7.668, 1.57, 21.674], [3.813, 4.246, 15.058], [0.667, 5.558, 23.256], [9.417, 6.845, 23.631], [0.754, 1.359, 19.586], [4.167, 4.093, 21.87], [2.124, 4.493, 16.29], [9.416, 8.224, 22.162], [2.573, 7.987, 19.961], [4.17, 9.345, 21.867], [9.416, 1.594, 23.627], [5.965, 5.585, 19.762], [2.418, 8.225, 22.161], [4.243, 6.933, 19.587], [0.667, 0.309, 23.254], [0.904, 5.34, 18.485], [0.953, 6.318, 16.692], [5.825, 0.322, 19.686], [5.916, 9.652, 23.693], [4.153, 2.539, 17.827], [9.417, 4.405, 23.686], [7.217, 2.808, 17.935], [6.061, 9.546, 18.185], [4.911, 0.407, 17.042], [2.244, 4.048, 18.28], [5.918, 1.593, 23.626], [7.667, 4.093, 21.868], [5.914, 6.844, 23.634], [6.162, 6.051, 13.63], [3.372, 6.068, 14.448], [9.757, 3.509, 16.555], [4.106, 0.203, 14.278], [8.646, 2.861, 14.957], [8.111, 6.22, 16.774], [4.347, 8.479, 18.179], [7.164, 0.74, 14.516], [10.105, 8.239, 14.81], [2.798, 7.39, 16.577], [2.666, 0.26, 19.319], [0.111, 2.496, 16.725], [4.702, 3.864, 13.315], [6.052, 0.029, 14.251], [6.348, 6.514, 14.918], [0.535, 7.314, 14.999], [7.399, 8.084, 17.857], [2.06, 10.263, 16.407], [9.346, 6.784, 17.002], [4.358, 1.621, 16.772], [3.924, 1.96, 15.51]]}, "structure_after_r2SCAN": {"cell_angstrom": [10.5, 10.5, 29.0], "elements": "Si Si O O O Si O Si Si O O Si O O Si O O O O O O Si O O Si Si Si Si O O O Si O O O O Si O Si O O O O O Si O O O Si O O Si O Si O O Si O O O Si O Si O O O O O Si O Si O Hf O Hf O O O O O O O O O Hf Hf Hf Hf O O O O O O O Hf Hf Hf O O O O O Hf Hf O O O O Hf O Hf O O O Hf O Hf Hf O Hf O O Hf O O O O Hf Hf Hf O Hf O O O O O Hf O Hf O O O O O O Zr Zr B O B B O O B O O B O O O O B O", "tags": "110100111011100001001011010000100110001000000011011111000101111100111011111111111121212121222112112221222221222212122122121212212121112121111222111111111111111111111", "positions_angstrom": [[10.35, 4.597, 12.36], [5.64, 7.464, 9.6], [6.332, 1.3, 5.307], [2.084, 5.078, 9.865], [5.314, 8.679, 8.515], [4.929, 1.329, 6.161], [3.988, 1.21, 12.431], [7.96, 3.828, 10.672], [0.892, 10.336, 12.159], [9.841, 3.925, 7.034], [6.641, 4.46, 11.374], [0.902, 0.344, 15.283], [1.033, 3.698, 11.689], [1.359, 10.039, 5.554], [8.41, 9.022, 7.502], [3.289, 8.158, 5.734], [5.456, 6.79, 6.531], [9.184, 4.657, 11.265], [3.045, 9.826, 7.747], [9.927, 9.384, 7.072], [4.395, 6.555, 10.119], [8.284, 3.799, 7.496], [2.914, 2.514, 10.293], [1.283, 0.288, 13.701], [10.483, 0.13, 6.199], [10.062, 7.673, 12.406], [7.74, 1.018, 6.082], [6.879, 6.454, 7.225], [4.402, 2.863, 6.241], [0.426, 1.409, 7.069], [10.115, 0.704, 11.708], [3.821, 6.833, 6.513], [3.861, 0.31, 5.471], [7.202, 3.782, 13.947], [8.332, 1.234, 13.49], [8.003, 7.577, 6.896], [0.567, 2.962, 7.461], [3.082, 6.84, 7.992], [1.634, 3.528, 10.197], [7.867, 2.301, 7.068], [8.279, 9.181, 9.094], [9.19, 0.723, 5.328], [6.716, 6.516, 8.844], [3.444, 5.372, 5.887], [4.472, 10.071, 8.52], [1.948, 3.514, 6.886], [10.176, 9.737, 15.558], [4.302, 0.177, 10.006], [2.856, 9.693, 6.117], [0.162, 6.186, 12.599], [8.055, 2.256, 11.059], [3.36, 5.752, 9.156], [6.416, 8.142, 10.82], [8.548, 0.985, 11.878], [8.104, 3.951, 9.088], [0.556, 2.949, 9.079], [3.469, 4.04, 6.836], [0.732, 8.74, 12.052], [7.447, 10.14, 6.864], [9.345, 8.358, 13.744], [6.237, 4.631, 12.944], [2.02, 0.206, 11.114], [4.001, 7.715, 15.062], [9.958, 3.828, 13.704], [3.98, 4.497, 8.342], [5.157, 0.792, 7.695], [3.806, 9.126, 14.302], [7.75, 10.175, 11.454], [3.35, 1.086, 10.95], [7.414, 4.981, 6.8], [7.883, 8.803, 10.627], [8.964, 7.765, 11.228], [7.763, 7.266, 19.294], [7.763, 6.478, 15.323], [9.649, 9.241, 17.852], [0.451, 10.664, 18.449], [7.788, 5.901, 17.642], [0.99, 8.379, 17.645], [7.669, 1.286, 15.648], [5.639, 7.583, 15.334], [0.189, 1.788, 15.626], [8.273, 10.881, 18.226], [2.667, 10.102, 23.444], [4.069, 5.603, 18.448], [2.665, 3.418, 21.918], [4.424, 1.892, 19.425], [6.165, 8.666, 21.924], [6.078, 4.64, 17.979], [4.415, 7.263, 21.438], [6.052, 3.303, 19.765], [9.667, 10.098, 23.448], [7.915, 9.785, 21.631], [2.665, 2.041, 23.39], [9.419, 8.425, 19.66], [1.239, 2.759, 17.569], [4.417, 0.752, 23.015], [2.606, 9.477, 17.897], [7.831, 2.083, 19.176], [2.666, 7.292, 23.393], [0.916, 9.785, 21.628], [0.918, 7.264, 21.437], [5.386, 4.894, 16.106], [0.915, 4.535, 21.625], [6.166, 3.418, 21.918], [7.917, 0.751, 23.016], [2.663, 4.85, 23.444], [7.914, 7.265, 21.437], [2.65, 3.189, 19.774], [4.414, 2.014, 21.434], [7.916, 6.001, 23.017], [0.918, 2.013, 21.432], [9.666, 3.417, 21.918], [9.701, 2.729, 19.685], [6.167, 4.846, 23.447], [6.261, 8.577, 19.769], [4.415, 6.002, 23.019], [7.917, 2.013, 21.433], [3.938, 4.584, 14.882], [0.916, 6.001, 23.016], [9.666, 7.288, 23.391], [0.994, 1.77, 19.353], [4.416, 4.536, 21.63], [2.274, 4.875, 16.105], [9.666, 8.667, 21.922], [2.84, 8.425, 19.72], [4.419, 9.788, 21.627], [9.666, 2.037, 23.386], [6.202, 6.03, 19.533], [2.667, 8.668, 21.921], [4.506, 7.36, 19.344], [0.917, 0.752, 23.014], [1.156, 5.764, 18.318], [1.183, 6.713, 16.504], [6.053, 0.766, 19.386], [6.165, 10.096, 23.452], [4.359, 2.933, 17.62], [9.666, 4.848, 23.445], [7.406, 3.182, 17.607], [6.324, 9.988, 17.892], [5.02, 0.778, 16.76], [2.472, 4.463, 18.089], [6.167, 2.036, 23.385], [7.916, 4.536, 21.628], [6.163, 7.287, 23.393], [6.325, 6.181, 13.486], [3.542, 6.412, 14.256], [9.898, 3.811, 16.446], [4.275, 0.505, 14.224], [8.656, 3.023, 14.993], [8.358, 6.535, 16.542], [4.624, 8.896, 17.934], [7.349, 0.829, 14.429], [10.265, 8.543, 14.733], [3.06, 7.716, 16.433], [2.899, 0.675, 19.075], [0.299, 2.838, 16.564], [4.733, 4.095, 13.144], [6.204, 0.222, 14.078], [6.544, 6.726, 14.731], [0.846, 7.779, 14.825], [7.653, 8.502, 17.605], [2.238, 10.616, 16.133], [9.582, 7.134, 16.714], [4.487, 2.019, 16.563], [4.005, 2.362, 15.329]]}, "run_times": ["melt and quench of 2 cells with the learned potential PET-MAD, 64 runs (165 atoms): 2,003 to 8,393 s each on 4 vCPUs (AMD EPYC, Intel Xeon).", "r²SCAN relaxation, 128 runs (165 atoms): 113 to 844 s each on 16 vCPUs (AMD EPYC, Intel Xeon).", "HSE06 single point, 4 runs (165 atoms): 447 to 680 s each on 16 vCPUs (AMD EPYC, Intel Xeon)."]}